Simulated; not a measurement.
{"formula": "Y4SnC2S", "space_group": "P-6m2", "property": "orbital make-up of the electronic states", "method": {"name": "r²SCAN, with Löwdin's projections of the states", "program": "our DFT code", "known_error": "In our tests on 61 crystals, our DFT code and VASP agreed within 0.05 eV on a centre and 1 point on a share nine times in ten, but another choice of orbitals often changes a share by 10 to 60% of itself, and typically moves a centre by 0.1 eV, or by 0.3 for an early metal's d and 0.7 for a metal's p."}, "notes": ["Our DFT code projects the states on free atoms' orbitals, made orthogonal by Löwdin's method, and our own script averages over energy, so counts and shares are approximate.", "A shell's centre is the mean energy of the middle 80% of its filled states, over all its element's atoms, and its marks are the means around their 10% and 90% points. Its count includes its share of the bonds, so a formally empty shell has one too.", "Energies are from the Fermi level, and states are counted down to −17 eV. A shell may have gaps between its marks, so its centre is a mean and needn't be a level. Weight in a distant band can pull a mark far out, and the centre too.", "Densities of states are of both spins, and are converged to about 5%, except beside narrow peaks and in dips. Those at the Fermi level are averaged over about 0.1 eV, so beside a steep edge they take in its tail.", "The rest of the states lies in shells that aren't named, such as most elements' outer s, or in no orbital, as between the atoms. Most metals' empty p shells aren't projected on, so their neighbours' counts and shares take in part of that weight.", "The d shell of Y is wide enough to take in part of the neighbours' states, so its weight in the filled states and at the Fermi level can be too high.", "These states are calculated without spin–orbit coupling, which would split Sn 5p."], "values": {"filled_shells": {"Y 4d": {"electrons_per_atom": 1.8, "centre_eV": null, "lower_mark_eV": null, "upper_mark_eV": -1.0}, "Sn 5s": {"electrons_per_atom": 1.5, "centre_eV": -6.93, "lower_mark_eV": -8.3, "upper_mark_eV": -4.1}, "Sn 5p": {"electrons_per_atom": 2.8, "centre_eV": -1.75, "lower_mark_eV": -4.3, "upper_mark_eV": -0.7}, "C 2p": {"electrons_per_atom": 3.4, "centre_eV": -1.55, "lower_mark_eV": -2.5, "upper_mark_eV": -1.0}, "S 3p": {"electrons_per_atom": 4.8, "centre_eV": -3.95, "lower_mark_eV": -5.0, "upper_mark_eV": -2.5}}, "states_at_the_fermi_level_per_eV_per_atom": 0.16, "mean_states_per_eV_per_atom_in_ranges_from_the_fermi_level": {"−1.5 to 0 eV": 0.71, "−0.3 to 0 eV": 0.096, "0 to 0.3 eV": 0.24, "0 to 1.5 eV": 0.31}, "shares_at_the_fermi_level_percent": {"Y 4d": 65, "Sn 5p": 27, "C 2p": 2, "Sn 5s": 2, "S 3p": 1, "the rest": 3}, "states_at_the_fermi_level_per_eV_per_atom_of_its_element": {"Y 4d": 0.21, "Sn 5s": 0.026, "Sn 5p": 0.35, "C 2p": 0.014, "S 3p": 0.01}}, "structure": {"cell": {"a": 3.675, "c": 14.311}, "sites": [["Y", "2g", 0, 0, 0.3681], ["Y", "2h", "1/3", "2/3", 0.1809], ["Sn", "1a", 0, 0, 0], ["C", "2i", "2/3", "1/3", 0.2732], ["S", "1d", "1/3", "2/3", 0.5]], "relaxed_in": "r²SCAN", "starting_structure": "a calculated one from the Open Quantum Materials Database"}, "ground_state": {"method": "r²SCAN", "program": "our DFT code", "energy_above_hull_meV_per_atom": 54, "magnetic_order": "none"}, "notes_on_the_results": {"notes": ["Part of Y 4d lies far down, among the s bands, which pull its lower mark down to −8.8 eV, and can pull its centre too, which comes out at −2.75 eV, so neither is given as a value.", "Within 1.5 eV of the Fermi level the density of states, per eV and atom and averaged over about 0.1 eV, is highest (2.05) at −1.30 eV. It stays above half of that from −1.48 to −0.88 eV. Within 1.5 eV of the Fermi level it is lowest (0.082) at −0.35 eV."]}, "run_times": {"this_property": ["Our DFT code, r²SCAN single point with density of states (8 atoms, 363 k-points, 2,205-point k-mesh for the density of states): 81 s on 4 vCPUs (Intel Xeon)."]}}